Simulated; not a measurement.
{"formula": "C24H34CoN2O10", "space_group": "P-1", "property": "refractive index and optical absorption", "method": {"name": "r²SCAN+rVV10 by independent particles, moved to HSE06's gap, without excitons, local fields, phonons or spin–orbit coupling", "program": "dft", "known_error": "We have no test on magnets, and in our tests on 54 other crystals with direct gaps over 1.2 eV, it missed the refractive index measured below the gap by 3% on average."}, "notes": ["The onsets share the error of HSE06's gap. In our tests on 44 magnetic insulators of 3d metals, HSE06 missed the measured gap, mostly an edge of absorption, by 0.7 eV on average, and was usually too wide.", "Coordinates of k are in the reciprocal axes of the conventional cell.", "The remaining notes are on the crystal's structure and ground state.", "Without a U, the gap in r²SCAN+rVV10 of a compound with moments on an open d shell can be several times too narrow.", "r²SCAN+rVV10 can choose the wrong magnetic order, or give one to a crystal that really has none."], "caution": "Some of these results are doubtful; see the notes after them.", "structure": {"cell": {"a": 8.416, "b": 8.574, "c": 9.541, "alpha": 83.43, "beta": 63.4, "gamma": 75.63}, "sites": [["N", "2i", 0.0075, 0.1475, 0.1587], ["H", "2i", -0.0009, 0.2205, 0.8105], ["H", "2i", 0.0502, 0.4628, 0.7719], ["H", "2i", 0.089, 0.6423, 0.9343], ["H", "2i", 0.1025, 0.9528, 0.2697], ["H", "2i", 0.1869, 0.5125, 0.3696], ["H", "2i", 0.1559, 0.1124, 0.4367], ["H", "2i", 0.1471, 0.3633, 0.5177], ["H", "2i", 0.1882, 0.0914, 0.7206], ["H", "2i", 0.2954, 0.3676, 0.8962], ["H", "2i", 0.3262, 0.8277, 0.3105], ["H", "2i", 0.3521, 0.3263, 0.6148], ["H", "2i", 0.3951, 0.8247, 0.7671], ["H", "2i", 0.4126, 0.3662, 0.0894], ["H", "2i", 0.4297, 0.1674, 0.0479], ["H", "2i", 0.469, 0.1049, 0.7681], ["H", "2i", 0.4431, 0.6113, 0.4578], ["H", "2i", 0.4935, 0.4455, 0.8099], ["Co", "1a", 0, 0, 0], ["C", "2i", 0.0151, 0.592, 0.7576], ["C", "2i", 0.0361, 0.6915, 0.8496], ["C", "2i", 0.0559, 0.3405, 0.3485], ["C", "2i", 0.0716, 0.083, 0.2629], ["C", "2i", 0.0878, 0.4422, 0.4469], ["C", "2i", 0.0982, 0.1733, 0.3584], ["C", "2i", 0.3168, 0.7626, 0.0412], ["C", "2i", 0.4205, 0.8267, 0.5544], ["C", "2i", 0.4433, 0.3354, 0.8563], ["C", "2i", 0.4727, 0.7886, 0.2745], ["C", "2i", 0.4972, 0.2826, 0.5842], ["C", "2i", 0.4826, 0.2752, 0.9965], ["O", "2i", 0.1135, 0.1572, 0.8156], ["O", "2i", 0.2102, 0.6948, 0.1549], ["O", "2i", 0.2657, 0.8653, 0.9521], ["O", "2i", 0.3171, 0.9581, 0.5645], ["O", "2i", 0.4687, 0.7629, 0.6661]], "relaxed_in": "r²SCAN+rVV10", "starting_structure": "a measured one from the Crystallography Open Database"}, "values": {"refractive_index_at_long_wavelengths": 1.61, "electronic_permittivity": 2.59, "refractive_index_at_589_nm": 1.63, "refractive_index_at_589_nm_by_polarisation": {"at 41° from a": 1.53, "at 36° from b": 1.66, "at 46° from c": 1.69}, "birefringence_at_long_wavelengths": 0.153, "birefringence_at_589_nm": 0.161, "abbe_number": 55, "onset_of_direct_absorption_at_1_per_μm_eV": 5.03, "onset_above_band_gap_eV": 0.81, "onset_of_direct_absorption_at_10_per_μm_eV": 7.13, "direct_absorption_at_589_nm_per_μm": 0, "efficiency_of_an_ideal_solar_cell_0.5_μm_thick_by_direct_absorption_percent": 0.0}, "ground_state": {"method": "r²SCAN+rVV10", "program": "dft", "energy_above_hull_meV_per_atom": 116, "magnetic_order": "ferromagnetic", "kind_of_order_is_decided_in_this_method": false}, "notes_on_the_results": {"notes": ["Every transition is moved up by 2.49 eV, which makes the least direct gap 4.25 eV, as in HSE06. The band gap in HSE06 is 4.22 eV, and without a phonon or the flip of a spin nothing is absorbed between the two.", "The transition across r²SCAN+rVV10's least direct gap, at the zone-boundary point k = (0.5, 0.5, 0), is forbidden or nearly so: its Kane energy 2|p|²/m is under 0.01 eV. No transition at that point up to 3.0 eV higher has a mean Kane energy of 1 eV.", "Direct absorption that is under 1 per μm, but can still matter in a thick piece, begins at the least direct gap of 4.25 eV.", "Some polarisation reaches 1 per μm at 5.01 eV, but from 5.83 to 6.03 eV none does, and only at 6.45 eV do they all. The first polarisation lies at 36° from c and the last at 55° from c, 74° apart. In between, the strongest absorption falls back to 0.25 per μm, at 6.29 eV.", "Up to 11 eV, the mean ε₂, smoothed, has peaks of 0.29 at 5.2 eV, 3.1 at 7.9 eV and 1.4 at 9.5 eV.", "The shift exceeds the gap that it corrects, so the strength of the absorption near the edge is uncertain. Where that absorption is strong, the index is uncertain too, even at long wavelengths. In a magnet one shift for all transitions is crude, and those within an ion's own shell, which colour many such crystals, are missing. Local fields would lower the index and the absorption most for light polarised perpendicular to its chains.", "A weaker band lies below the main absorption, and the onset at 1 per μm may be either's.", "The remaining notes are on the crystal's structure and ground state.", "Its volume ends 8% smaller than in the measured structure from which it began. The calculation leaves out thermal and zero-point expansion.", "The magnetic order is undecided, since the lowest states are too close to rank with confidence. The spins lie 8.4 Å or more apart and hardly couple, so they would be paramagnetic at all but the lowest temperatures."]}, "run_times": {"this_property": ["HSE06 single point with band energies (71 atoms, 18 k-points, bands at 7 k-points, spin-polarised): 1.9 min on 32 vCPUs (AMD EPYC).", "r²SCAN+rVV10 single point with independent-particle optics, 2 runs (71 atoms, 80 k-points, spin-polarised): 3.7 min (1 k-point for the optics, 94 empty bands) and 64 min (161 empty bands) on 16 vCPUs (AMD EPYC).", "Together these used 19 vCPU-hours."]}}